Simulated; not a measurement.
{"formula": "Ag7NbS6", "space_group": "Pc", "property": "surface energy and band edges", "of": {"face": "(1 0 -2)", "terminations": ["Ag, with S at 0.14 Å beneath it as cut", "Ag, with S at 0.59 Å beneath it as cut"]}, "method": {"name": "r²SCAN on a slab", "program": "dft"}, "notes": ["The slab's two sides differ, so its energy and stress are their means, and any pair of numbers is in the order of the terminations.", "The slab is bare and stoichiometric. A learned potential (PET-OMat) chose its cut.", "The remaining notes are on the crystal's structure and ground state.", "r²SCAN puts Cu's and Ag's filled d levels too high, so such a compound's gap is typically 0.6 to 1.1 eV too narrow, and can close."], "caution": "Some of these results are doubtful; see the notes after them.", "structure": {"cell": {"a": 7.598, "b": 7.315, "c": 13.208, "beta": 125.82}, "sites": [["Ag", "2a", 0, 0.0079, 0], ["Ag", "2a", 0.1468, 0.417, 0.7854], ["Ag", "2a", 0.3162, 0.4511, 0.6336], ["Ag", "2a", 0.4024, 0.16, 0.2181], ["Ag", "2a", 0.416, 0.0613, 0.9904], ["Ag", "2a", 0.6742, 0.1464, 0.7293], ["Ag", "2a", 0.7911, 0.3722, 0.9389], ["Nb", "2a", 0.6815, 0.2569, 0.5015], ["S", "2a", 0.1736, 0.2915, -0.0099], ["S", "2a", 0.3077, 0.2479, 0.3751], ["S", "2a", 0.4223, 0.2085, 0.782], ["S", "2a", 0.808, 0.2722, 0.3776], ["S", "2a", 0.765, 0.4846, 0.118], ["S", "2a", 0.8312, 0.0017, 0.6318]], "relaxed_in": "r²SCAN", "starting_structure": "a calculated one from the Materials Project", "slab": {"atoms": 84, "thickness_A": 18.7, "surface_cell": {"a": 7.32, "b": 13.06, "gamma": 90.0}}}, "values": {"mean_surface_energy_J_per_m2": null, "ionisation_energy_eV": null, "electron_affinity_eV": null}, "ground_state": {"method": "r²SCAN", "program": "dft", "energy_above_hull_meV_per_atom": 29, "magnetic_order": "none"}, "notes_on_the_results": {"notes": ["As cut, the slab has an electric field inside, from a polar cut or from charge that passes between its sides, and it wasn't relaxed. Another termination of this face needn't have one. Such a field tilts a slab's levels, and makes its energy depend on its thickness. So its figures are unreliable, and none is given as a value.", "The cut breaks 6.3 Ag–S (2.45 to 2.75 Å) bonds per nm², besides 4.2 Ag–Ag (2.98 to 3.15 Å), 2.1 Ag–Nb (3.15 Å) and 2.1 Ag–S (3.33 Å) contacts, for the two new faces together.", "The remaining notes are on the crystal's structure and ground state.", "The crystal's relaxation moved far from the starting structure."], "on_the_method": {"known_error": "None applies, since it gives no value."}}, "run_times": {"this_property": ["The learned potential PET-OMat, first guess at the structure, which DFT may not use (28 atoms): 11 s on 4 vCPUs (AMD EPYC).", "The learned potential PET-OMat, screening and relaxations of candidate slabs, 5 runs (at most 128 atoms): from 3.4 min (1 face) to 19 min (14 faces) on 16 vCPUs, summing to 38 min.", "r²SCAN relaxation in a fixed cell (56 atoms, 6 k-points, cell with vacuum, 6 steps): 61 s on 16 vCPUs (AMD EPYC).", "r²SCAN single point, 15 runs: from 20 s (56 atoms, 6 k-points, cell with vacuum) to 7.1 min (84 atoms, 48 k-points, cell with vacuum) on 16 vCPUs (AMD EPYC), summing to 35 min.", "r²SCAN single point, 5 runs (28 atoms): from 32 s to 44 s (both of those: 24 k-points) on 4 vCPUs (AMD EPYC), summing to 3.3 min.", "r²SCAN single point with band energies, 2 runs (28 atoms, bands at 1 k-point): 27 s (18 k-points) and 31 s (24 k-points) on 4 vCPUs (AMD EPYC).", "HSE06 single point with band energies (28 atoms, 24 k-points, bands at 1 k-point): 66 s on 32 vCPUs (AMD EPYC).", "Together these used 21 vCPU-hours.", "These runs were for 7 cuts of its faces together."]}}